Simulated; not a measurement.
{"formula": "SnTeSe4", "space_group": "P2/m", "property": "electric field gradients and quadrupole couplings", "method": {"name": "r²SCAN+rVV10", "program": "dft", "known_error": "In our tests on 74 crystals, 83 quadrupole couplings of various elements lay typically 10% from the measured ones, and within 25% four times in five, though small ones can be far off."}, "notes": ["The gradients are for atoms at rest. Vzz is the tensor's principal value of largest size. A site's number counts its element's sites in the structure's order.", "Spin–orbit coupling is left out, which can move the gradients at and beside Sn and Te. In our tests it moved some heavy elements' by next to nothing, and Bi's in Bi₂Se₃ by over half."], "caution": "Some of these results are doubtful; see the notes after them.", "values": {"sites": {"Sn": {"Vzz_1e21_V_per_m2": 0.35, "asymmetry": 0.93}, "Te": {"Vzz_1e21_V_per_m2": 2.24, "asymmetry": 0.7}, "Se1": {"Vzz_1e21_V_per_m2": -5.6, "asymmetry": 0.86, "Vzz_axis": "at 13° to its shortest bond (to Sn)"}, "Se2": {"Vzz_1e21_V_per_m2": -9.16, "asymmetry": 0.07, "Vzz_axis": "at 46° to its shortest bond (to Sn)"}}}, "structure": {"cell": {"a": 6.713, "b": 3.881, "c": 6.655, "beta": 109.32}, "sites": [["Sn", "1a", 0, 0, 0], ["Te", "1e", 0.5, 0.5, 0], ["Se", "2m", 0.2383, 0, 0.7379], ["Se", "2n", 0.2399, 0.5, 0.2545]], "relaxed_in": "r²SCAN+rVV10", "starting_structure": "a calculated one from the Alexandria database"}, "ground_state": {"method": "r²SCAN+rVV10", "program": "dft", "energy_above_hull_meV_per_atom": 19, "magnetic_order": "none"}, "notes_on_the_results": {"notes": ["By Löwdin's projections, Se1's p orbital along the axis of Vzz holds 1.51 electrons, and the two across it 1.45 each on average; Se2's p orbital along the axis of Vzz holds 1.56 electrons, and the two across it 1.43 each on average. These counts move charge from anions to cations, so they compare only between sites with like neighbours, and to about 0.03 electron. In our tests an imbalance of under 0.2 electron followed the gradient poorly.", "At Sn and Te, a coarser mesh of k-points may change the gradient by up to a quarter, or by 0.04 × 10²¹ V/m² where it is small.", "Where the asymmetry is near 1, Vzz's sign and axis say little.", "The remaining notes are on the crystal's structure and ground state.", "The ground state's bands, in r²SCAN+rVV10, touch or overlap only slightly, and that functional can close a real gap."]}, "run_times": {"this_property": ["r²SCAN+rVV10 single point with electric field gradients, 2 runs (6 atoms): 17 s (1,120 k-points) and 27 s (2,376 k-points) on 16 vCPUs (AMD EPYC).", "r²SCAN+rVV10 single point (6 atoms, 560 k-points): 13 s on 16 vCPUs (AMD EPYC).", "Together these used 15 vCPU-minutes."]}}